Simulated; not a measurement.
{"reaction": "[WO₂(OH)₂(H₂O)₂] + H⁺ + e⁻ ⇌ [WO(OH)₃(H₂O)₂]", "what": "Reduction of W(VI) with only water's ligands, at a net charge of 0, to W(V), with a proton for each electron", "about": "An equilibrium in water at 25 °C and infinite dilution, of the sort that decides what wet etches, cleans and polishes dissolve and keep in solution. A complex here has one central atom, and is given in its lowest form found, with whatever number of bound waters that has. Ions and ligands are crossed to fill series, so many of these species would really precipitate, polymerise or react further, or form too slowly to be seen, and none of that is considered.", "series": ["Reduction of M(VI) with only water's ligands, at a net charge of 0, to M(V), with a proton for each electron", "Reduction of W(VI) with only water's ligands, at a net charge of q, to W(V), with a proton for each electron"], "method": {"solvent": "There are two models of the water, both inside a continuum. The fuller one gives each solute 12 explicit outer waters, beyond any that are bound to its centre. The other has no outer waters. The continuum has no hydrogen bonds, and hydrates small or highly charged ions too weakly, so without outer waters a reaction that neutralises charge is often too favourable by many powers of ten.", "structures": "The learned potential OrbMol-v2, with a cheap continuum and corrections from DFT, searched the number of bound waters, the donors, the protons' places, the shape and the conformation. The lowest forms were then relaxed in B3LYP-D4 by PySCF, in C-PCM water with SMD's radii, with def2-SVP on H to F, def2-TZVP on heavier atoms (less the main groups' f functions), and diffuse functions on N, chalcogens and halogens. They were ranked by their free energy in ωB97M-V, the main method, less 8 kJ/mol for each bound water, which is our estimate of its gain from outer waters. The lowest was given outer waters, as were any close second and any likely form with one or two more bound waters, which may last only among outer ones. The lowest of those was then taken, by that method and the potential's vibrations, or by DFT's own where those were in doubt. It's used in every method. The model with no outer waters uses the form from which that cluster was begun, which needn't be its own lowest. Except under its clusters, a species is described below as it is with no outer waters.", "outer_waters": "The learned potential searched about 250 arrangements of the outer waters on that form, and B3LYP-D4 relaxed the whole of the likeliest cluster in which the solute keeps its protons and ligands. Its vibrations are from one-sided differences of DFT's forces, less the potential's estimate of their anharmonic error. A solute X has the chemical potential of X(H₂O)₁₂, less that of (H₂O)₁₂ at a twelfth of the liquid's concentration. One minimum so stands for the liquid's many arrangements. Bound waters may come off as it relaxes, which leaves more than 12 outer ones, and those further ones are subtracted at water's own chemical potential. The solute's conformation isn't searched again among the waters, so it may keep an inner hydrogen bond that they would really open. A free ligand, or an ion with only water's ligands, usually has the mean of two or three independent searches. Any CCSD(T) value with outer waters is ωB97M-V's, plus what CCSD(T) changes in the reaction without them, in which each proton is for this counted as H₃O⁺ less H₂O. There is none if a species has another form among the waters.", "free_energies": "All methods share the terms for nuclear motion: a rigid rotor with B3LYP-D4's unscaled harmonic vibrations, from differences of its forces, with Grimme's free-rotor entropy for modes under about 100 cm⁻¹. Small imaginary wavenumbers, which waters' nearly free turns often give, count as real. The terms include the spin's multiplicity and the symmetry number, which for a complex and its clusters is that of its donors on the nearest ideal polyhedron, halved if it's chiral and its ligand isn't. A linear complex has the whole molecule's, if that is larger. Other forms, conformers and orbital degeneracy aren't counted. Solutes are at 1 mol/L, and water is the pure liquid.", "stand_ins": "So it searched again, with a closed-shell element standing in for the centre, for the outer waters of [WO₂(OH)₂(H₂O)₂], and for the outer waters of [WO(OH)₃(H₂O)₂]. DFT relaxed both results with the real element, and the second was taken if it was clearly lower or a new form.", "energies": "Final energies are single points by PySCF, in the def2-TZVPD basis with density fitting, in SMD's continuum of water at 25 °C, with SMD18's radii for Br and I and at least 2 Å for each metal. Elements past Kr have def2's scalar-relativistic core potentials, and there is no other relativity, no spin–orbit coupling and no counterpoise correction. The second continuum is C-PCM, with 1.2 times the van der Waals radii (1.32 Å for H, and at least 2.4 Å for metals) and no surface tensions. The values in a vacuum are on the same structures. There most ions with two or more negative charges don't bind their last electrons, which only the basis holds in. Open shells are unrestricted. Several fillings of the centre's open shell were tried where its levels lie close.", "water": "With outer waters, a water molecule's chemical potential is the step from (H₂O)₁₂ to (H₂O)₁₃, by the means of about 16 searches of each. Without them, it's that of one molecule in the continuum, at 55.34 mol/L.", "electrons": "The electron is at the standard hydrogen electrode, with H₂ gas at 1 bar calculated in the same method.", "properties": "Charges, spins and Wiberg's bond orders are of ωB97M-V's orbitals in SMD, in intrinsic atomic orbitals that are built on the free atoms' Hartree–Fock orbitals. The frontier levels are that calculation's too, where the lowest empty one is often a diffuse state, and the dipole is about the centre of mass.", "tests": "Of 464 species that were searched again with twice the starts, 13 came out over 14 kJ/mol lower with outer waters, which is 2.5 powers of ten in a constant, and 13 as much higher. The largest fall was 25 kJ/mol. Of 925 searches of outer waters on ions that had several, 1 ended over 25 kJ/mol above their middle one, or the lower of two. Such a stray is left out, but wouldn't be noticed in a complex with a ligand, which nearly always has only one. In 189 reactions with no outer waters, ωB97M-V/def2-QZVPPD was 2.9 kJ/mol from the main method on average (4.2% of their free energies' mean size). In 189 reactions with no outer waters, ωB97M-V by Psi4 was 0.9 kJ/mol from the main method on average (1.3% of their free energies' mean size).", "runs": "The runs below include those on rival forms, whose warnings needn't apply to the forms that are used."}, "results": [{"model": "with 12 outer waters", "equation": "[WO₂(OH)₂(H₂O)₂] + H⁺ + e⁻ ⇌ [WO(OH)₃(H₂O)₂]", "known_error": "Against 76 potentials that were measured, or follow from measured constants, ωB97M-V's values with 12 outer waters were 0.20 V off on average (34% of their mean size), with a mean error of +0.12. The other methods' average misses were: PBE0-D3(BJ) 0.19, r²SCAN-D4 0.31, CCSD(T) 0.08 (on 12). Between like-charged cases that differ only in the ion or the ligand, the 104 changes were off by 35% of their measured mean size, and 96% of the 83 of 0.2 V or more had the right sign. Within one oxidation state, the 46 changes were off by 14% of their measured mean size, and 100% of the 35 of 0.2 V or more had the right sign. The check of ωB97M-V, whose marks were 0.3 V, 50% and 85%, was passed. For the 4 with this case's charges, the mean error was +0.08. For the 47 with only water's ligands, the mean error was +0.14, with a standard deviation of 0.27. Too few have this ion to give an error for those.", "scatter": "Independent searches of one solute's outer waters scatter by about 6 kJ/mol, which here is a standard deviation of about 0.05 in the value.", "standard potential against the hydrogen electrode, in V": {"ωB97M-V": -0.35, "PBE0-D3(BJ)": -0.46, "r²SCAN-D4": -0.75}, "agreement": "The 3 methods agree in sign, and span 0.40, or 114% of ωB97M-V's value. They share the structures and the model of the water, whose errors aren't in that spread."}, {"model": "with no outer waters", "equation": "[WO₂(OH)₂(H₂O)₂] + H⁺ + e⁻ ⇌ [WO(OH)₃(H₂O)₂]", "known_error": "Against 76 potentials that were measured, or follow from measured constants, ωB97M-V's values with no outer waters were 0.47 V off on average (83% of their mean size), with a mean error of +0.43. The other methods' average misses were: PBE0-D3(BJ) 0.36, r²SCAN-D4 0.27, LC-ωPBE-D3(BJ) 0.44, CCSD(T) 0.29 (on 12). Between like-charged cases that differ only in the ion or the ligand, the 104 changes were off by 29% of their measured mean size, and 99% of the 83 of 0.2 V or more had the right sign. Within one oxidation state, the 46 changes were off by 18% of their measured mean size, and 100% of the 35 of 0.2 V or more had the right sign. The check of ωB97M-V, whose marks were 0.3 V, 50% and 85%, was missed. For the 4 with this case's charges, the mean error was +0.25. For the 47 with only water's ligands, the mean error was +0.43, with a standard deviation of 0.37. Too few have this ion to give an error for those.", "standard potential against the hydrogen electrode, in V": {"ωB97M-V": -0.49, "PBE0-D3(BJ)": -0.6, "r²SCAN-D4": -0.89, "LC-ωPBE-D3(BJ)": -0.42}, "agreement": "The 4 methods agree in sign, and span 0.47, or 96% of ωB97M-V's value. They share the structures and the model of the water, whose errors aren't in that spread.", "in_another_continuum": {"ωB97M-V in C-PCM": -0.51}}], "change_per_unit_of_pH_V": -0.059, "free_energy's_parts_kJ_per_mol, with H₂ as the reductant": {"ωB97M-V energy in a vacuum": 17.0, "ωB97M-V SMD solvation": 5.2, "B3LYP-D4 nuclear motion, with spin and symmetry": 25.4, "total with no outer waters": 47.6, "ωB97M-V change to the model with outer waters": -14.0, "total with 12 outer waters": 33.6}, "species": [{"species": "[WO₂(OH)₂(H₂O)₂]", "spin": "singlet", "coordination_number": 6, "shape": "distorted octahedral", "opposite_each_other": ["H₂O and O", "H₂O and O"], "bonds_to_the_centre": [{"donor": "O", "B3LYP-D4_lengths_Å": [1.736, 1.736], "ωB97M-V_bond_orders": [1.66, 1.66]}, {"donor": "OH", "B3LYP-D4_lengths_Å": [1.942, 1.942], "ωB97M-V_bond_orders": [0.75, 0.75]}, {"donor": "H₂O", "B3LYP-D4_lengths_Å": [2.368, 2.371], "ωB97M-V_bond_orders": [0.2, 0.2]}], "ωB97M-V_charges_e": {"W": 2.06, "O, on average": -0.73, "OH, on average": -0.44, "H₂O, on average": 0.14}, "most_positive_proton": {"on": "O", "ωB97M-V_charge_e": 0.435, "B3LYP-D4_bond_length_Å": 0.972}, "ωB97M-V_levels_eV": {"highest filled": -10.735, "lowest empty": 0.649}, "ωB97M-V_dipole_D": 15.81, "ωB97M-V_SMD_solvation_energy_kJ_per_mol": -199.1, "B3LYP-D4_zero_point_energy_kJ_per_mol": 213.3, "symmetry_number": 2, "searched": {"relaxations by the learned potential": 264, "constitutions ranked by DFT": 16, "forms that DFT began to relax": 6}, "other_forms": [{"form": "[WO₂(OH)₂(H₂O)]", "spin": "singlet", "shape": "trigonal bipyramidal", "donors": {"O": 2, "OH": 2, "H₂O": 1}, "free_energy_above_it_with_no_outer_waters_kJ_per_mol": {"ωB97M-V": 1.0, "PBE0-D3(BJ)": -3.0, "r²SCAN-D4": 3.3, "LC-ωPBE-D3(BJ)": -0.4}}, {"form": "[WO₂(OH)₂]", "spin": "singlet", "shape": "tetrahedral", "donors": {"O": 2, "OH": 2}, "free_energy_above_it_with_no_outer_waters_kJ_per_mol": {"ωB97M-V": 2.8, "PBE0-D3(BJ)": -4.5, "r²SCAN-D4": 8.2, "LC-ωPBE-D3(BJ)": -1.0}}], "B3LYP-D4_harmonic_wavenumbers_cm⁻¹": "31i 85 137 143 172 197 206 212 221 254 284 292 304 327 354 422 443 570 570 584 608 741 769 890 966 1588 1596 3737 3740 3796 3799 3812 3812", "B3LYP-D4_atoms_Å": "W 0.000 0.000 0.000; O -0.137 0.229 1.715; O 1.874 -0.468 -0.201; O -0.012 -2.338 0.377; O 0.011 -0.848 -2.214; O 0.138 1.600 -0.660; O -1.875 -0.406 -0.303; H 2.200 -1.303 0.169; H -0.912 -2.698 0.437; H 0.443 -2.886 -0.285; H 0.913 -0.986 -2.550; H -0.449 -1.693 -2.353; H -2.202 -0.504 -1.211", "its_clusters_with_outer_waters": [{"hydrogen_bonds_given_to_the_outer_waters": 6, "hydrogen_bonds_taken_from_them": 5, "ωB97M-V_charge_on_them_e": 0.2, "B3LYP-D4_bonds_to_the_centre_Å": {"O": [1.749, 1.761], "OH": [1.928, 1.93], "H₂O": [2.247, 2.318]}, "ωB97M-V_chemical_potential_less_that_with_no_outer_waters_kJ_per_mol": -12.8}, {"hydrogen_bonds_given_to_the_outer_waters": 4, "hydrogen_bonds_taken_from_them": 5, "ωB97M-V_charge_on_them_e": 0.04, "B3LYP-D4_bonds_to_the_centre_Å": {"O": [1.741, 1.744], "OH": [1.932, 1.949], "H₂O": [2.291, 2.396]}, "ωB97M-V_chemical_potential_less_that_with_no_outer_waters_kJ_per_mol": 10.9}, {"hydrogen_bonds_given_to_the_outer_waters": 6, "hydrogen_bonds_taken_from_them": 6, "ωB97M-V_charge_on_them_e": 0.17, "B3LYP-D4_bonds_to_the_centre_Å": {"O": [1.741, 1.758], "OH": [1.93, 1.941], "H₂O": [2.297, 2.316]}, "ωB97M-V_chemical_potential_less_that_with_no_outer_waters_kJ_per_mol": -12.2}], "the_first_cluster's_B3LYP-D4_atoms_Å": "W 0.000 0.000 0.000; O -0.293 0.773 1.542; O 1.827 -0.557 0.258; O -0.272 -2.079 0.988; O 0.164 -1.453 -1.706; O 0.343 1.332 -1.100; O -1.867 -0.288 -0.396; H 2.083 -1.507 0.292; H -1.116 -2.563 0.761; H 0.476 -2.683 0.751; H 0.928 -1.487 -2.336; H -0.463 -2.200 -1.872; H -2.183 -0.501 -1.315; O -2.582 -3.387 0.588; H -2.496 -4.024 1.338; H -3.135 -2.642 0.933; O -2.737 -0.794 -2.902; H -2.016 -0.272 -3.324; H -2.431 -1.722 -2.892; O 2.754 1.183 -2.506; H 2.721 1.840 -3.217; H 1.919 1.315 -2.001; O 2.951 -3.783 -2.143; H 2.782 -2.928 -2.600; H 2.435 -4.439 -2.636; O -1.743 -3.322 -2.038; H -1.547 -4.203 -2.390; H -2.089 -3.461 -1.124; O 2.311 -1.357 -3.321; H 2.140 -1.366 -4.274; H 2.559 -0.420 -3.095; O -3.741 -1.033 1.431; H -3.276 -0.786 2.263; H -3.140 -0.668 0.738; O -2.067 -0.192 3.537; H -1.624 -1.036 3.764; H -1.450 0.222 2.896; O -2.166 -4.863 2.881; H -1.593 -5.639 2.782; H -1.588 -4.165 3.271; O -0.687 -2.651 3.680; H -0.377 -2.412 2.776; H 0.113 -2.722 4.223; O -0.725 0.963 -3.726; H -0.328 1.116 -2.841; H -0.013 0.557 -4.241; O 2.045 -3.296 0.347; H 2.368 -3.556 -0.557; H 2.604 -3.760 0.988"}, {"species": "[WO(OH)₃(H₂O)₂]", "spin": "doublet", "spins_tried": ["doublet"], "ωB97M-V_⟨S²⟩": 0.754, "coordination_number": 6, "shape": "distorted octahedral", "opposite_each_other": ["H₂O and O", "H₂O and OH", "OH and OH"], "bonds_to_the_centre": [{"donor": "O", "B3LYP-D4_lengths_Å": [1.729], "ωB97M-V_bond_orders": [1.73]}, {"donor": "OH", "B3LYP-D4_lengths_Å": [1.953, 1.985, 1.991], "ωB97M-V_bond_orders": [0.77, 0.68, 0.67]}, {"donor": "H₂O", "B3LYP-D4_lengths_Å": [2.185, 2.422], "ωB97M-V_bond_orders": [0.32, 0.18]}], "ωB97M-V_charges_e": {"W": 1.91, "O": -0.72, "OH, on average": -0.5, "H₂O, on average": 0.16}, "ωB97M-V_spin_on_the_centre": 0.96, "most_positive_proton": {"on": "O", "ωB97M-V_charge_e": 0.447, "B3LYP-D4_bond_length_Å": 0.973}, "ωB97M-V_levels_eV": {"highest filled": -7.814, "lowest empty": 0.632}, "ωB97M-V_dipole_D": 13.62, "ωB97M-V_SMD_solvation_energy_kJ_per_mol": -193.9, "B3LYP-D4_zero_point_energy_kJ_per_mol": 240.3, "symmetry_number": 1, "searched": {"relaxations by the learned potential": 264, "constitutions ranked by DFT": 16, "forms that DFT began to relax": 6}, "other_forms": [{"form": "[WO(OH)₃(H₂O)]", "spin": "doublet", "shape": "trigonal bipyramidal", "donors": {"OH": 3, "O": 1, "H₂O": 1}, "free_energy_above_it_with_no_outer_waters_kJ_per_mol": {"ωB97M-V": -7.4, "PBE0-D3(BJ)": -13.0, "r²SCAN-D4": -7.8, "LC-ωPBE-D3(BJ)": -9.9}}], "B3LYP-D4_harmonic_wavenumbers_cm⁻¹": "103 135 153 158 170 175 200 203 216 239 256 270 287 298 348 369 377 443 524 540 561 608 683 744 799 862 934 1563 1590 3716 3750 3752 3764 3774 3786 3831", "B3LYP-D4_atoms_Å": "W 0.000 0.000 0.000; O -0.368 -1.094 1.288; O 0.300 1.730 0.938; O 0.020 -1.163 -1.609; O 2.149 -0.389 0.076; O 0.859 1.450 -1.740; O -1.755 0.662 -0.545; H 2.747 0.354 0.271; H 1.368 1.011 -2.441; H -2.050 1.464 -0.084; H 1.411 2.186 -1.431; H 1.202 1.909 1.249; H 2.541 -0.874 -0.671; H -0.768 -1.124 -2.173", "forms_compared_with_outer_waters": {"about": "Each is from its own search, and as DFT left it. Their free energies are by ωB97M-V and the learned potential's vibrations, and are unsure by about 10 kJ/mol. ", "forms": [{"form": "[WO(OH)₃(H₂O)₂]", "spin": "doublet", "shape": "octahedral", "donors": {"O": 1, "OH": 3, "H₂O": 2}, "free_energy_kJ_per_mol": 0}, {"form": "[WO(OH)₃(H₂O)]", "spin": "doublet", "shape": "trigonal bipyramidal", "donors": {"OH": 3, "O": 1, "H₂O": 1}, "free_energy_kJ_per_mol": 18}]}, "its_clusters_with_outer_waters": [{"hydrogen_bonds_given_to_the_outer_waters": 7, "hydrogen_bonds_taken_from_them": 5, "ωB97M-V_charge_on_them_e": 0.14, "B3LYP-D4_bonds_to_the_centre_Å": {"O": [1.739], "OH": [1.958, 1.996, 2.005], "H₂O": [2.163, 2.355]}, "ωB97M-V_chemical_potential_less_that_with_no_outer_waters_kJ_per_mol": -19.6}, {"hydrogen_bonds_given_to_the_outer_waters": 7, "hydrogen_bonds_taken_from_them": 6, "ωB97M-V_charge_on_them_e": 0.01, "B3LYP-D4_bonds_to_the_centre_Å": {"O": [1.724], "OH": [1.959, 2.006, 2.019], "H₂O": [2.142, 2.411]}, "ωB97M-V_chemical_potential_less_that_with_no_outer_waters_kJ_per_mol": -17.7}], "the_first_cluster's_B3LYP-D4_atoms_Å": "W 0.000 0.000 0.000; O -0.070 -0.627 1.620; O 0.106 1.958 0.375; O -0.093 -1.688 -1.078; O 2.157 -0.131 -0.091; O 0.515 0.831 -2.143; O -1.884 0.241 -0.474; H 2.680 0.708 -0.239; H 0.901 0.199 -2.801; H -2.310 1.078 -0.173; H 1.035 1.670 -2.218; H 0.900 2.252 0.875; H 2.488 -0.798 -0.756; H 0.748 -2.125 -1.291; O 1.807 3.223 -2.298; H 2.009 3.597 -3.169; H 1.022 3.724 -1.940; O 3.513 2.127 -0.494; H 3.002 2.609 -1.191; H 4.426 2.062 -0.813; O -0.370 4.170 -1.075; H -1.185 4.030 -1.603; H -0.297 3.354 -0.509; O -2.760 3.474 -2.399; H -2.581 2.593 -2.815; H -3.365 3.944 -2.992; O -1.271 -1.424 -4.573; H -1.634 -0.585 -4.214; H -1.544 -2.090 -3.896; O -3.269 2.579 0.173; H -2.749 3.138 0.771; H -3.171 3.000 -0.712; O -2.045 0.942 -3.173; H -2.273 0.543 -2.303; H -1.083 1.085 -3.029; O 1.339 -0.941 -4.041; H 1.750 -0.554 -4.828; H 0.408 -1.185 -4.305; O 2.713 -1.983 -1.919; H 3.586 -2.361 -2.103; H 2.348 -1.677 -2.783; O 2.324 2.726 1.956; H 2.286 1.884 2.465; H 2.923 2.550 1.202; O 1.916 0.347 3.360; H 2.659 -0.275 3.324; H 1.226 -0.054 2.786; O -1.985 -2.990 -2.420; H -1.297 -2.527 -1.863; H -1.735 -3.925 -2.407"}], "run_times": ["a search by a learned potential (OrbMol-v2, with a cheap continuum), with single points by B3LYP-D4 in C-PCM water in PySCF, 3 runs (3 to 14 atoms): 18 to 159 s each on 8 vCPUs (AMD EPYC, Intel Xeon).", "relaxation of the likeliest forms by B3LYP-D4 in C-PCM water, in PySCF, 2 runs (13 to 14 atoms): 242 to 306 s each on 8 vCPUs (AMD EPYC).", "a search by a learned potential (OrbMol-v2, with a cheap continuum), with single points and forces by B3LYP-D4 in C-PCM water in PySCF, 2 runs (16 to 17 atoms): 152 to 169 s each on 8 vCPUs (AMD EPYC, Intel Xeon).", "relaxation of the likeliest forms by B3LYP-D4 in C-PCM water, in PySCF (3 atoms): 17 s on 4 vCPUs (AMD EPYC).", "vibrations by B3LYP-D4 in C-PCM water, in PySCF, 5 runs (2 to 11 atoms): 5 to 345 s each on 4 vCPUs (AMD EPYC).", "def2-TZVPD single points in PySCF, in four functionals in SMD water, and in ωB97M-V also in C-PCM and a vacuum, 10 runs (2 to 14 atoms): 5 to 376 s each on 4 vCPUs (AMD EPYC).", "vibrations by B3LYP-D4 in C-PCM water, in PySCF, 2 runs (13 to 14 atoms): 214 to 216 s each on 16 vCPUs (AMD EPYC, Intel Xeon).", "a search for forms with more bound waters by a learned potential (OrbMol-v2, with a cheap continuum), with single points by B3LYP-D4 in C-PCM water in PySCF (16 atoms): 46 s on 8 vCPUs (AMD EPYC).", "a search of outer waters by a learned potential (OrbMol-v2, with a cheap continuum), 7 runs (47 to 50 atoms): 587 to 1,088 s each on 32 vCPUs (AMD EPYC, Intel Xeon).", "relaxation with outer waters by B3LYP-D4 in C-PCM water, in PySCF, 14 runs (47 to 50 atoms): 546 to 2,383 s each on 16 vCPUs (AMD EPYC).", "a search of outer waters by a learned potential (OrbMol-v2, with a cheap continuum), with a closed-shell stand-in for the centre, 7 runs (47 to 50 atoms): 618 to 1,576 s each on 32 vCPUs (AMD EPYC, Intel Xeon).", "vibrations with outer waters by B3LYP-D4 in C-PCM water, in PySCF, 12 runs (49 to 50 atoms): 1,237 to 2,042 s each on 32 vCPUs (AMD EPYC, Intel Xeon).", "def2-TZVPD single points in PySCF, in three functionals in SMD water, 7 runs (47 to 50 atoms): 853 to 1,819 s each on 16 vCPUs (AMD EPYC, Intel Xeon).", "relaxation by B3LYP-D4 in C-PCM water, in PySCF (2 atoms): 17 s on 4 vCPUs (AMD EPYC)."]}